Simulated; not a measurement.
{"formula": "K2U2VSe6", "space_group": "C2/m", "property": "relaxed structure and formation energy", "method": {"name": "r²SCAN+rVV10", "program": "dft", "known_error": "On compounds of Pa to Cm in our tests, with or without rVV10, it missed over 50 measured formation enthalpies by 0.07 to 0.08 eV per atom and 147 volumes by 2.2% on average. Its competing phases and elements may have used any of our builds. Put on one zero, their energies agreed within 0.13 meV per atom in nine of ten, but about one magnetic run in fifty ended in another state."}, "notes": ["A learned potential took the relaxation's first steps, and DFT finished it. No distortion of lower symmetry was looked for, except any that an order of spins or orbitals brings, so the crystal may be unstable against one.", "The values with spin–orbit coupling rest on a further run, with no atom moved and the spins started along c. All the others leave it out. With Pa to Cm we haven't tested the coupling's effect on the formation energy against measurement, and it can differ much between functionals and between programs.", "The hull is built from a list of measured and predicted phases of these elements, in the same method. Most of those were relaxed by a learned potential and then loosely by DFT, which in a few left the potential's cell as it was.", "In our tests the cohesive energies of 22 transition metals missed by 0.4 eV per atom on average, and a compound carries its elements' errors in proportion.", "In our tests the cohesive energies of Th to Cm missed by up to 1 eV per atom.", "A label such as Se1 counts that element's sites, in the structure's order.", "The formation energy is relative to bcc K, α-U, bcc V and trigonal Se.", "Our list of phases has no other structure of this formula, so none was compared.", "A partly filled 5f shell has several states in r²SCAN, and a calculation can end in one that is up to 0.1 eV per atom above the lowest, with another gap and another ranking of the magnetic orders.", "The moments on uranium are the spins alone, without the orbital moment, which opposes the spin and is usually as large or larger. The real moments on uranium, and their order, may be quite different, or they may vanish.", "Uranium has no stable isotope, so this crystal is radioactive.", "With spin–orbit coupling a gap in r²SCAN+rVV10 is usually too narrow, so it needn't be nearer the real one than the gap without.", "r²SCAN+rVV10 can choose the wrong magnetic order, or give one to a crystal that really has none."], "caution": "Some of these results are doubtful; see the notes after them.", "values": {"formation_energy_eV_per_atom": -1.471, "energy_above_hull_meV_per_atom": 36, "cohesive_energy_eV_per_atom": 4.65, "band_gap_eV": 0.11, "gap_is_direct": false, "least_direct_gap_eV": 0.2, "density_g_per_cm3": 5.53, "volume_Å3_per_atom": 29.46, "magnetic_order": "ferromagnetic", "kind_of_order_is_decided_in_this_method": false, "net_moment_μB_per_formula_unit": 7.0, "formation_energy_with_spin_orbit_eV_per_atom": -1.473, "band_gap_with_spin_orbit_eV": 0.0, "dimensions_of_bonding": 3, "is_polar": false, "nearest_neighbours_Å": {"V–Se": 2.7, "U–Se": 2.83, "K–Se": 3.25}, "neighbours": {"K": "6 Se (2 at 3.25, 2 at 3.27 and 2 at 3.32 Å) [KSe₆ octahedron, angles 72 to 105°]", "U": "6 Se (2 at 2.83 and 4 at 2.84 Å) [USe₆ octahedron, angles 84 to 94°]", "V": "6 Se at 2.70 Å [VSe₆ octahedron]", "Se1": "1 V at 2.70 Å, 2 U at 2.84 Å and 2 K at 3.25 Å", "Se2": "1 V at 2.70 Å, 2 U at 2.83 and 2.84 Å and 2 K at 3.27 and 3.32 Å"}, "shortest_distances_of_other_pairs_Å": {"K–K": 3.99, "U–V": 4.0}, "lowest_mixture_of_other_formulas": [{"formula": "K2USe3", "space_group": "C2/m", "share_of_atoms": 0.545, "formation_energy_eV_per_atom": -1.606, "structure_is_by_analogy": true}, {"formula": "UVSe3", "space_group": "Pnma", "share_of_atoms": 0.455, "formation_energy_eV_per_atom": -1.389, "structure_is_from": "the Materials Project"}], "energy_above_that_mixture_meV_per_atom": 36}, "structure": {"cell": {"a": 6.984, "b": 12.019, "c": 8.077, "beta": 107.05}, "sites": [["K", "4g", 0, 0.1699, 0], ["U", "4h", 0, 0.3324, 0.5], ["V", "2c", 0, 0, 0.5], ["Se", "4i", 0.2493, 0, 0.2997], ["Se", "8j", 0.2297, 0.1581, 0.701]], "relaxed_in": "r²SCAN+rVV10", "before_relaxation": {"source": "a calculated one from the Alexandria database", "space_group": "C2/m", "cell": {"a": 6.977, "b": 11.958, "c": 8.27, "beta": 106.71}, "sites": [["K", "4g", 0, 0.1706, 0], ["U", "4h", 0, 0.3335, 0.5], ["V", "2c", 0, 0, 0.5], ["Se", "4i", 0.2453, 0, 0.304], ["Se", "8j", 0.2262, 0.157, 0.6971]]}}, "notes_on_the_results": {"notes": ["Through its 6 Se, U shares edges with 3 U and 3 V. Through its 6 Se, V shares edges with 6 U. That count leaves out K.", "The magnetic order is undecided, since the lowest states are too close to rank with confidence.", "The band gap is indirect, from a point near k = (0.33, 1, −0.17) to the zone-boundary point k = (0, 1, 0). Both edges of the gap belong to the majority spin. The least direct gap within one spin lies at the zone-boundary point k = (0.5, 0.5, 0). r²SCAN puts the filled 5f levels of uranium too high and the empty ones too low, so the real gap may be much wider than r²SCAN's. Here k is in the reciprocal axes of the conventional cell.", "With spin–orbit coupling it has no gap, as the valence and conduction bands, of both spins together, touch."]}, "run_times": {"relaxation_and_ground_state": ["The learned potential PET-OMat, first guess at the structure, which DFT may not use (11 atoms): 7 s on 4 vCPUs (Intel Xeon).", "r²SCAN+rVV10 single point, 7 runs (11 atoms): from 10 s (36 k-points, light settings) to 37 s (48 k-points, spin-polarised, light settings) on 4 vCPUs, summing to 2.6 min.", "r²SCAN+rVV10 single point, 13 runs (spin-polarised): from 7 s (22 atoms, 21 k-points, light settings) to 97 s (44 atoms, 42 k-points) on 16 vCPUs, summing to 6.8 min.", "r²SCAN+rVV10 relaxation (11 atoms, 63 k-points, spin-polarised, 6 steps): 1.8 min on 16 vCPUs (AMD EPYC).", "r²SCAN+rVV10 single point (11 atoms, 36 k-points, spin-polarised, light settings): 2.0 min on 4 vCPUs (AMD EPYC).", "r²SCAN+rVV10 single point (22 atoms, 21 k-points, spin-polarised, light settings): 24 s on 16 vCPUs (AMD EPYC).", "r²SCAN+rVV10 single point with band energies, 4 runs (11 atoms, spin-polarised): from 17 s (168 k-points, bands at 15 k-points) to 59 s (168 k-points, bands at 37 k-points) on 16 vCPUs, summing to 2.0 min.", "r²SCAN+rVV10+SOC single point with band energies (11 atoms, 36 k-points, bands at 17 k-points): 21 s on 16 vCPUs (AMD EPYC).", "Together these used 3.4 vCPU-hours."]}}